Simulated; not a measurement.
{"step": "AlH3(N(CH3)3)* → AlH3* + N(CH3)3*", "covered_by": "Al*, 23 in the cell, or 15.7 a nm²", "face": "θ-CuAl₂(001)", "about": "Part of a network of reactions for the thermal atomic layer deposition of CuAl2 on itself. The slab was cut from the crystal at rev-vdW-DF2's lattice (a = 6.044, c = 4.870 Å), and is 7.1 Å thick, with its lowest 55% of atoms held and Al outermost. In rev-vdW-DF2 it had the lowest surface energy of 29 endings of 9 low-index faces that aren't polar, each in its smallest cell, at chemical potentials midway between those of the film's equilibria with its two neighbouring solids. In rev-vdW-DF2's tests of this slab with Cl, CO and an adatom, a finer k-mesh than the energies' moved an energy of adsorption by up to 0.07 eV (5.8%), a wider cell (where the site was the same) by 0.02 eV (1.8%), and more held layers by 0.10 eV (8.0%), where the percentages are of those energies' mean size. The film is taken to be this form of the crystal, though it may grow in another, or be amorphous.", "method": "Plane-wave PAW DFT in our DFT code. rev-vdW-DF2 made the structures and vibrations, from starts that learned potentials proposed, and r²SCAN+rVV10, optB88-vdW and RPBE are single points on those structures. optB88-vdW is close kin to rev-vdW-DF2, so their agreement shows little. RPBE has no dispersion, so it binds large fragments too weakly, to the slab and to each other. A star marks what is adsorbed. Energies are electronic, with no zero-point energy unless they say so. PET-MAD ran with D3 dispersion. The slab is Al64Cu24, with its lowest 48 atoms held, in a cell of 1.46 nm² by 30 Å, with a dipole correction. Its k-mesh is 3×3 for structures and 3×3 for energies, which are extrapolated from a Gaussian smearing of 0.2 eV. Each energy had a search for lower electronic states. rev-vdW-DF2's also tested for a magnet, and the other methods have spin only where it found one. In a bond or a structure the slab's atoms are marked (s) and the layer's (l), and z is from the slab's highest atom under the layer alone. Atoms count as bonded within 1.22 times the sum of their covalent radii plus 0.1 Å, and hollows of different stacking aren't told apart. Wavenumbers are with the slab held still, so by the reduced mass the stretch of a bond to one of its atoms is too low, by up to about half where that atom is much the lighter. The layer is held still too, so the stretch of a heavy atom's bond to one of its light atoms can be several times too low. The layer serves as the surface. Its atoms stay near their places in the lowest arrangement found in which all touch the slab, and none of the slab's moves by over about 1.8 Å. Each energy is taken against that layer alone. Whatever the equation names is added to the whole layer. Whether such a layer would form, or last at a process's temperature, isn't tested here. Each reactant and product is at its lowest found, in a cell of its own with the whole layer.", "the_layer_alone_in_rev-vdW-DF2": {"copies_by_their_bonds": {"Al to 4 Al and 1 Cu": 7, "Al to 1 Al": 6, "Al to 2 Al": 5, "Al to 3 Al": 3, "no bond to the slab": 2}, "contacts_of_bonding_length_between_copies": {"Al–Al": 59}}, "search": "The learned potential PET-MAD began 18 scans and 40 guesses with the bonds half made, and refined the lowest. DFT tried 3 of its lowest paths, and a lower one may exist. Moves between sites are taken to be faster than the step.", "known_errors": ["Against 15 barriers of small molecules on Ru, Rh, Ir and NiAl, derived from measurements (three are those of functionals that match molecular beams, one of them RPBE), the mean absolute error was 0.41 eV (46% of the mean size) in rev-vdW-DF2, 0.50 (55%) in r²SCAN+rVV10, 0.35 (39%) in optB88-vdW and 0.16 (18%) in RPBE. On average rev-vdW-DF2 put the 7 from the gas 0.56 eV (77%) too low, the 5 splittings on the surface 0.29 eV (31%) too low and the 3 recombinations 0.28 eV (22%) too high. In rev-vdW-DF2, 29 differences between them of over 0.2 eV (0.87 on average) were 58% off, and 86% had the right sign. So rev-vdW-DF2 missed our pass mark (0.2 eV and 25%, with differences under 50% off and 85% right in sign). RPBE met it. Trends between faces are barely tested. No measured case had a halogen, a precursor or a large ligand, or was on Mo or a silicide.", "In all 26 whole reactions that were checked against tabulated enthalpies (of metal halides, carbonyls and RuO₄), all four methods put the way from the gaseous precursor to the film too far uphill, by a mean 1.6 to 1.9 eV a molecule (47% to 57% of the mean size). Their spread doesn't show this error, and how it's shared among the steps is unknown.", "That check is of clean faces. Among spectators only two values were checked, water's binding among O on Ru and CO's barrier to burning among O on Rh (with 0.44 of a layer, against the measured 0.5), and the mean absolute error was 0.18 eV (20% of the mean size) in rev-vdW-DF2, 0.33 (37%) in r²SCAN+rVV10, 0.18 (21%) in optB88-vdW and 0.27 (30%) in RPBE. These are too few for a pass.", "A lower arrangement may exist. A fragment that is no step's reactant has seldom had such a start.", "Of 161 random states and tops on covered faces, a search twice as long from another seed found one lower by over 0.1 eV for 29 (18%), by 1.12 eV at most, and only a higher one for 25. It found one for 1 of the 2 that had none.", "In 14 random cases with no spin in the narrower cells, VASP's r²SCAN+rVV10 gave the saddles' heights over their two ends within 0.008 eV of this program's on average (1.0% of their mean size), and 0.04 eV at worst."], "outcome": "On the lowest proposed path DFT couldn't converge this step's saddle, so the barrier is only an estimate, which may be too high or too low. The top is no stationary point: DFT relaxed it with its reacting coordinates held where PET-MAD's path was highest, and with springs on any other bond within the adsorbate that was about to part. Its distances from the slab were held too, as a first relaxation slid away from that point or was otherwise unsound. ", "top_above_the_reactants_eV": {"clean": {"rev-vdW-DF2": 0.82, "r²SCAN+rVV10": 0.97, "optB88-vdW": 0.81, "RPBE": 0.73}}, "top_above_the_free_molecule_eV": {"clean": {"rev-vdW-DF2": -0.93, "r²SCAN+rVV10": -1.03, "optB88-vdW": -0.91, "RPBE": -0.31}}, "in_rev-vdW-DF2": {"apart": {"AlH3(N(CH3)3)*": "Al to 3 Al; H to 1 Al (×2)"}, "at_the_top": {"bonds_to_the_slab_Å": {"Al1–Al(l)": [2.73, 2.86, 2.9, 2.94, 3.03], "H15–Al(l)": [1.72], "H16–Al(l)": [1.7]}, "own_bonds_Å": {"C2–N6": 1.46, "N6–C7": 1.46, "N6–C11": 1.46, "Al1–H15": 1.81, "Al1–H16": 1.88, "Al1–H17": 1.6}, "bader_charge_e": -0.81, "bader_charges_e": {"Al1": 1.52, "C2": 0.32, "N6": -0.98, "C7": 0.32, "C11": 0.32}, "work_function_eV": {"the_layer_alone": 4.32, "with_it": 3.9}, "wavenumbers_cm-1": "53i 46 61 67 95 115 139 166 191 250 282 290 359 394 413 419 488 616 652 815 866 963 1012 1017 1029 1075 1077 1173 1242 1252 1320 1381 1384 1416 1420 1423 1427 1438 1446 1450 1455 1774 2845 2857 2867 2942 2956 2975 2999 3008 3019"}}, "run_times": ["a search for a fragment's layers with the learned potential PET-MAD (116 atoms): 3,541 s on 16 vCPUs (AMD EPYC).", "anneals by molecular dynamics, and relaxations with a learned potential, and not DFT (111 atoms): 121 s on one shared H100.", "relaxations with a learned potential, and not DFT (111 atoms): 2 s on one shared H100.", "rev-vdW-DF2 relaxation of a slab in our DFT code, 8 runs (111 atoms): 81 to 189 s each on 16 vCPUs (AMD EPYC).", "rev-vdW-DF2 single point on a slab in our DFT code, with a search for lower electronic states, 4 runs (111 to 128 atoms): 78 to 496 s each on 16 vCPUs (AMD EPYC, Intel Xeon).", "a search for a fragment's poses with the learned potential PET-MAD (128 atoms): 1,374 s on 16 vCPUs (AMD EPYC).", "a search for a step's saddles with the learned potential PET-MAD (128 atoms): 2,769 s on 16 vCPUs (Intel Xeon).", "rev-vdW-DF2 search for a saddle and its ends in our DFT code, with the learned potential PET-MAD choosing the steps, 2 runs (128 atoms): 6,770 to 7,721 s each on 16 vCPUs (AMD EPYC).", "r²SCAN+rVV10 single point on a slab in our DFT code, with a search for lower electronic states, 2 runs (111 to 128 atoms): 230 to 401 s each on 16 vCPUs (AMD EPYC, Intel Xeon).", "optB88-vdW single point on a slab in our DFT code, with a search for lower electronic states, 2 runs (111 to 128 atoms): 96 to 100 s each on 16 vCPUs (Intel Xeon).", "RPBE single point on a slab in our DFT code, with a search for lower electronic states, 2 runs (111 to 128 atoms): 39 to 77 s each on 16 vCPUs (Intel Xeon).", "rev-vdW-DF2 relaxation of a held top in our DFT code, with the learned potential PET-MAD choosing the steps, 2 runs (128 atoms): 254 to 259 s each on 16 vCPUs (AMD EPYC).", "rev-vdW-DF2 force constants of an adsorbate by finite differences in our DFT code, 3 runs (128 atoms): 1,266 to 1,927 s each on 16 vCPUs (AMD EPYC, Intel Xeon)."]}